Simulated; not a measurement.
{"formula": "Mn3P2", "space_group": "Pnma", "property": "magnetic ground state among collinear orders", "method": {"name": "r²SCAN", "program": "dft", "known_error": "On metals of V to Ni other than oxides and halides in our tests, it told rightly whether a magnet has a net moment or is an antiferromagnet in 82 of 96, made strong magnets' net moments 14% too large on average, and gave moments to 13 of 22 that have no magnetic order. Its competing phases and elements may have used any of our builds. Put on one zero, their energies agreed within 0.13 meV per atom in nine of ten, but about one magnetic run in fifty ended in another state."}, "notes": ["The moments are spins alone, and a site's is that within a sphere whose radius is about 0.4 of its atom's shortest bond.", "A label such as Mn1 counts that element's sites, in the structure's order.", "Plain r²SCAN's moments in the antiferromagnetic metals that we tested were about right where the measured ones are large, but 1 to 2 μB too high where those are about 2 μB or less. Plain r²SCAN also gives moments, small or large, to many metals that have no magnetic order.", "r²SCAN's large moments on Mn made several metals' volumes over 5% too large in our tests."], "caution": "Some of these results are doubtful; see the notes after them.", "structure": {"cell": {"a": 8.96, "b": 3.398, "c": 9.34}, "sites": [["Mn", "4c", 0.0544, 0.25, 0.1297], ["Mn", "4c", 0.2172, 0.25, 0.7923], ["Mn", "4c", 0.3708, 0.25, 0.0533], ["P", "4c", 0.3134, 0.25, 0.4841], ["P", "4c", 0.4852, 0.25, 0.8216]], "relaxed_in": "r²SCAN", "starting_structure": "a calculated one from the Alexandria database"}, "values": {"magnetic_order": "antiferromagnetic", "kind_of_order_is_decided_in_this_method": true, "net_moment_μB_per_formula_unit": 0.0, "site_moments_μB": {"Mn1": [3.46, -3.46], "Mn2": [3.39, -3.39], "Mn3": [3.31, -3.31], "P2": [0.03, -0.03]}, "list_of_orders": [{"order": "the ground state's order (spins opposed in all of the Mn2–Mn3 pairs at 2.80 Å, all at 2.91 Å, all of the Mn1–Mn3 pairs at 2.92 Å and all of the Mn3–Mn3 pairs at 3.04 Å)", "energy_meV_per_magnetic_atom": -189}, {"order": "spins opposed in all of the Mn2–Mn3 pairs at 2.80 Å, none at 2.91 Å, all of the Mn1–Mn3 pairs at 2.92 Å and all of the Mn3–Mn3 pairs at 3.04 Å", "energy_meV_per_magnetic_atom": -156}, {"order": "spins opposed in none of the Mn2–Mn3 pairs at 2.80 Å, all at 2.91 Å, none of the Mn1–Mn3 pairs at 2.92 Å and all of the Mn3–Mn3 pairs at 3.04 Å", "energy_meV_per_magnetic_atom": -140}, {"order": "parallel spins", "energy_meV_per_magnetic_atom": 0}]}, "ground_state": {"method": "r²SCAN", "program": "dft", "energy_above_hull_meV_per_atom": 5}, "notes_on_the_results": {"notes": ["By their coarse meshes of k-points, the list's energies can be several meV off.", "Another structure of this formula, one built by analogy with a form of Mn₃As₂, in space group C2/m, lies 5 meV per atom below the crystal.", "Spins are opposed in all of the Mn2–Mn3 pairs at 2.80 Å and in all at 2.91 Å.", "This is the lowest state found from 58 collinear starts. The list's distances and energies, per Mn, are from rougher runs with fewer k-points, on one structure close to the final one. With the two compared states relaxed and with the full k-points, this state lies 82 meV per Mn below parallel spins. The list leaves out further states, from −106 up."]}}